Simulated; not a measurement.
{"formula": "CaZn2WN4", "space_group": "Pmn2_1", "property": "band gap", "method": {"name": "HSE06, without phonons or spin–orbit coupling, but for the values that name the coupling", "program": "dft", "known_error": "In our tests on 150 semiconductors to which it gave 1 to 4 eV, HSE06 missed the measured gap by 0.3 eV on average, and was up to about 1 eV too narrow in ionic ones."}, "notes": ["The change that spin–orbit coupling makes to the gap is from HSE06 made self-consistent with it.", "Coordinates of k are in the reciprocal axes of the conventional cell."], "structure": {"cell": {"a": 7.142, "b": 5.632, "c": 5.36}, "sites": [["Ca", "2a", 0, 0.1861, 0], ["Zn", "4b", 0.2472, 0.3262, 0.4836], ["W", "2a", 0, 0.8096, 0.4788], ["N", "2a", 0, 0.1388, 0.5475], ["N", "2a", 0, 0.7783, 0.1318], ["N", "4b", 0.2107, 0.6621, 0.6099]], "relaxed_in": "r²SCAN", "starting_structure": "a calculated one from the Alexandria database"}, "values": {"band_gap_eV": 3.47, "gap_type": "indirect", "valence_top_at": "zone-boundary point k = (0, 0.5, 0)", "conduction_bottom_at": "Γ", "least_direct_gap_eV": 4.0, "least_direct_gap_at": "zone-boundary point k = (0, 0.5, 0)", "band_gap_with_spin_orbit_eV": 3.47, "least_direct_gap_with_spin_orbit_eV": 3.98}, "ground_state": {"method": "r²SCAN", "program": "dft", "energy_above_hull_meV_per_atom": 4, "band_gap_eV": 2.7, "band_gap_with_spin_orbit_eV": 2.7, "magnetic_order": "none"}, "run_times": {"this_property": ["HSE06 single point with band energies, 2 runs (16 atoms): 22 s (3×3×3 k-mesh, bands at 1 k-point) and 50 s (54 k-points, bands at 8 k-points) on 16 vCPUs (AMD EPYC).", "HSE06+SOC single point with band energies (16 atoms, 3×3×3 k-mesh, bands at 1 k-point): 2.4 min on 16 vCPUs (AMD EPYC).", "Together these used 57 vCPU-minutes."]}}